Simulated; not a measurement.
{"material": "amorphous SiO₂/largely crystalline HfO₂ with an oxide layer of 75% Nb and 25% Ba", "family": "dipole layers between amorphous silica and largely crystalline hafnia", "design": {"dopant": "Nb", "codopant": "Ba", "share": 25}, "added_cations_1e14_per_cm2": {"Ba": 1.81, "Nb": 5.44}, "method": "Learned potentials made this structure. NEP89 quenched the two films, and PET-MAD relaxed them, and then, with every mass set to 25 u, melted the middle of the stack at 5000 K, held it at 3200 K for 4.5 ps, cooled it to 1400 K in 9 ps and then to 100 K, and relaxed it. r²SCAN at 500 eV (PAW, Γ point, dipole correction) then relaxed it for up to 12 steps, towards 0.12 eV/Å. Atoms tagged 0 stayed where the potentials put them, and those tagged 2 moved as one body. The undoped stacks' and crystalline oxides' values were calculated beforehand in the DFT code, with the same PAW files. A threshold shift is the vacuum step of a blank, which is the same stack with a layer of HfO₂, less this stack's.", "check_against_measurements": "This method missed its check: for six elements, differences between mean shifts were 0.32 V off, where 0.25 was allowed and predicting no change gives 0.44. That supports a large change's direction, and not its size. The other quantities are unchecked. No measured shift was compared for Ba. No measured shift was compared for Nb.", "limits": "There is no silicon channel, gate metal or fixed charge, and the layer was put at the interface by hand. The potentials have no explicit long-range electrostatics. PET-MAD's energies favour large dipoles more than r²SCAN's do, so it probably exaggerates differences between layers. The slab's free faces can set its gap. The melt's height is fixed by an assumed volume for each oxide, which the added thickness mostly repeats.", "note": "This is one small glass. Its step scatters from glass to glass by 0.6 to 1.2 V, depending on the layer, so only the mean of many is a prediction. A state's shares are as the DFT code divides it among the atoms, and another division would give other shares.", "zero_of_the_shifts": "The blank only adds HfO₂ to HfO₂, which should shift nothing, yet its vacuum step lies 0.26 ± 0.05 V from that of the stack with no layer, for an unknown cause. So the zero of these shifts is unsure by about that much, and those from the blank were mostly more negative than the measured ones.", "threshold_shift_of_all_cells_V": {"mean": -0.672, "standard_error": 0.066, "cells": 127, "mean_from_the_stack_with_no_layer": -0.406}, "r2SCAN": {"vacuum_step_hafnia_less_silica_eV": -2.755, "slab_gap_eV": 1.975, "highest_filled_state_shares": {"O": 0.95, "Si": 0.04, "Hf": 0.0, "Nb": 0.0, "Ba": 0.0}, "lowest_empty_state_shares": {"O": 0.32, "Si": 0.0, "Hf": 0.03, "Nb": 0.65, "Ba": 0.0}, "threshold_shift_V": 1.403, "largest_force_left_eV_per_angstrom": 0.107, "dopants": {"Ba": {"effective_coordination_number": 6.03, "oxygen_bond_angstrom": 2.747, "share_of_its_oxygens_on_Si": 0.42, "share_of_its_oxygens_on_Hf": 0.08}, "Nb": {"effective_coordination_number": 3.88, "oxygen_bond_angstrom": 1.872, "share_of_its_oxygens_on_Si": 0.0, "share_of_its_oxygens_on_Hf": 0.57}}, "Si_O_Si_bridges": 48, "oxygens_on_one_Si": 1, "O_O_bonds": 0}, "structure_from_the_learned_potentials": {"cell_angstrom": [10.5, 10.5, 30.0], "elements": "O O O O Si O O Si O Si O Si O O O O O Si Si O O Si Si Si O Si O O O Si O O O Si Si O O O Si O Si O O Si O Si O O Si O O O O O Si O O O O O O Si O Si Si O O O Si O O Si O O Hf O O O O O Hf O Hf Hf O O O Hf Hf O Hf Hf O O Hf Hf O O O O O O O O O Hf O O Hf Hf O O O O O O O Hf O O O Hf Hf Hf O Hf Hf O O O Hf O O O Hf O O O Hf O Hf O Hf O Nb O O O O Ba O O O Nb Nb O O Ba Nb O Nb O Nb O O O O O O", "tags": "1110101011001110101010100111111101010000011100000000000110011100111100011122121222121121222221111111221212212122121121211121112222122112211121221111111111111111111111111", "positions_angstrom": [[2.844, 5.77, 11.615], [7.743, 8.404, 9.763], [9.775, 2.364, 12.166], [5.884, 2.443, 5.692], [0.653, 2.752, 11.349], [0.564, 1.267, 5.606], [7.152, 1.66, 12.191], [8.22, 1.629, 8.492], [8.411, 5.958, 9.704], [4.242, 5.191, 10.658], [4.979, 0.571, 7.457], [3.121, 4.092, 7.874], [6.48, 9.598, 11.838], [0.383, 8.786, 10.21], [0.39, 6.754, 11.951], [8.508, 2.124, 5.452], [8.973, 8.74, 12.043], [9.2, 8.319, 6.069], [1.449, 8.062, 9.196], [8.0, 7.351, 5.463], [5.749, 0.919, 10.049], [5.835, 0.018, 8.71], [7.524, 8.398, 11.379], [1.862, 1.843, 8.969], [3.276, 1.653, 5.823], [4.284, 7.875, 9.241], [8.413, 2.132, 9.991], [3.413, 4.836, 9.266], [0.695, 4.322, 11.048], [1.36, 5.805, 10.998], [8.061, 4.231, 11.658], [1.252, 6.468, 9.515], [7.012, 6.582, 7.74], [7.334, 5.488, 10.888], [3.934, 6.487, 6.361], [2.896, 8.612, 9.651], [9.583, 1.3, 7.688], [5.411, 6.386, 5.667], [4.66, 1.943, 6.641], [0.157, 7.94, 5.42], [6.974, 6.236, 6.138], [0.857, 9.071, 12.965], [3.14, 1.754, 9.961], [8.255, 2.642, 11.51], [1.915, 0.639, 7.877], [9.534, 1.0, 6.085], [1.792, 3.168, 8.006], [2.84, 7.321, 5.502], [8.152, 7.243, 8.7], [7.395, 0.229, 8.304], [2.162, 9.77, 5.616], [4.149, 7.168, 7.803], [7.429, 4.682, 5.82], [3.195, 5.057, 6.586], [1.643, 8.293, 5.999], [4.188, 2.541, 17.093], [4.658, 6.845, 10.381], [9.048, 9.944, 5.818], [7.467, 2.858, 7.734], [7.155, 6.861, 11.802], [4.115, 3.683, 11.502], [5.972, 0.658, 11.628], [4.41, 3.12, 7.73], [1.981, 0.748, 6.232], [3.502, 2.225, 11.492], [0.601, 1.896, 9.978], [5.38, 9.035, 9.025], [1.959, 2.23, 12.218], [7.337, 3.072, 6.126], [9.196, 7.953, 7.672], [1.437, 8.235, 7.596], [0.057, 8.387, 11.781], [4.008, 0.653, 20.612], [0.559, 8.664, 20.885], [2.249, 0.527, 24.152], [0.496, 6.925, 24.577], [5.727, 6.304, 18.966], [2.252, 9.773, 22.568], [9.174, 1.014, 18.629], [5.75, 9.781, 22.565], [9.248, 0.528, 24.15], [5.749, 7.254, 22.766], [9.246, 10.031, 20.492], [5.749, 0.53, 24.149], [7.484, 5.991, 20.679], [2.246, 4.187, 15.426], [5.749, 2.004, 22.759], [7.44, 2.34, 19.139], [7.5, 8.367, 23.048], [7.5, 4.485, 24.522], [5.748, 5.78, 24.154], [0.5, 3.113, 23.05], [4.0, 4.484, 24.525], [0.284, 6.554, 17.194], [7.498, 7.362, 19.026], [0.456, 2.263, 19.158], [7.526, 8.689, 20.845], [2.361, 6.317, 18.912], [2.075, 8.878, 18.705], [2.328, 3.547, 18.747], [0.499, 4.483, 24.522], [9.25, 7.249, 22.756], [0.508, 3.416, 20.826], [7.502, 6.927, 24.576], [0.455, 2.719, 17.146], [7.5, 3.117, 23.048], [2.249, 7.246, 22.762], [2.528, 8.81, 15.652], [3.998, 8.365, 23.052], [9.252, 4.897, 20.548], [7.499, 9.735, 24.524], [0.498, 9.733, 24.519], [7.59, 3.454, 20.895], [2.249, 1.996, 22.761], [3.859, 8.631, 20.824], [3.98, 10.316, 17.653], [3.997, 6.926, 24.58], [5.773, 4.901, 20.504], [9.25, 1.999, 22.761], [7.295, 2.587, 17.097], [3.887, 3.357, 20.887], [2.316, 4.834, 20.424], [3.998, 3.116, 23.05], [4.045, 7.385, 19.2], [5.728, 0.152, 15.662], [2.207, 10.083, 20.423], [2.248, 5.776, 24.154], [5.748, 4.532, 22.567], [3.998, 1.676, 24.576], [4.0, 9.734, 24.526], [4.078, 2.144, 19.208], [7.498, 1.678, 24.574], [9.246, 9.777, 22.566], [2.133, 1.074, 18.812], [5.854, 10.167, 20.501], [9.25, 4.526, 22.564], [0.499, 1.674, 24.58], [0.605, 5.932, 20.685], [0.579, 7.36, 19.157], [7.459, 9.024, 17.205], [9.249, 5.779, 24.148], [9.382, 8.835, 18.871], [0.5, 8.362, 23.048], [2.251, 4.525, 22.569], [2.222, 9.983, 16.9], [7.595, 0.766, 20.624], [0.416, 0.71, 20.573], [0.245, 9.789, 16.702], [5.872, 1.002, 18.852], [0.258, 0.658, 14.036], [5.784, 2.969, 14.612], [4.014, 5.939, 20.738], [5.716, 3.489, 19.114], [2.248, 2.937, 16.646], [5.83, 2.065, 16.054], [9.22, 3.768, 18.804], [5.746, 8.817, 19.014], [1.312, 6.572, 14.609], [9.356, 5.283, 17.114], [7.798, 6.264, 17.216], [8.988, 10.222, 17.142], [5.915, 4.873, 10.47], [5.484, 9.335, 17.044], [4.61, 7.766, 16.973], [9.292, 6.377, 19.176], [4.499, 1.118, 12.214], [8.634, 0.547, 15.632], [9.623, 4.9, 15.428], [2.215, 1.144, 15.85]]}, "structure_after_r2SCAN": {"cell_angstrom": [10.5, 10.5, 30.0], "elements": "O O O O Si O O Si O Si O Si O O O O O Si Si O O Si Si Si O Si O O O Si O O O Si Si O O O Si O Si O O Si O Si O O Si O O O O O Si O O O O O O Si O Si Si O O O Si O O Si O O Hf O O O O O Hf O Hf Hf O O O Hf Hf O Hf Hf O O Hf Hf O O O O O O O O O Hf O O Hf Hf O O O O O O O Hf O O O Hf Hf Hf O Hf Hf O O O Hf O O O Hf O O O Hf O Hf O Hf O Nb O O O O Ba O O O Nb Nb O O Ba Nb O Nb O Nb O O O O O O", "tags": "1110101011001110101010100111111101010000011100000000000110011100111100011122121222121121222221111111221212212122121121211121112222122112211121221111111111111111111111111", "positions_angstrom": [[2.815, 5.756, 11.626], [7.744, 8.394, 9.778], [9.823, 2.366, 12.179], [5.884, 2.443, 5.692], [0.66, 2.757, 11.312], [0.564, 1.267, 5.606], [7.185, 1.636, 12.186], [8.22, 1.629, 8.492], [8.44, 5.961, 9.702], [4.269, 5.206, 10.629], [4.979, 0.571, 7.457], [3.121, 4.092, 7.874], [6.488, 9.582, 11.856], [0.367, 8.768, 10.199], [0.374, 6.709, 11.908], [8.508, 2.124, 5.452], [8.996, 8.717, 12.061], [9.2, 8.319, 6.069], [1.448, 8.069, 9.186], [8.0, 7.351, 5.463], [5.752, 0.91, 10.059], [5.835, 0.018, 8.71], [7.543, 8.383, 11.392], [1.862, 1.843, 8.969], [3.276, 1.653, 5.823], [4.275, 7.885, 9.236], [8.444, 2.121, 9.995], [3.406, 4.83, 9.274], [0.695, 4.299, 10.915], [1.347, 5.783, 10.944], [8.065, 4.21, 11.649], [1.276, 6.469, 9.479], [7.012, 6.582, 7.74], [7.363, 5.479, 10.876], [3.934, 6.487, 6.361], [2.888, 8.625, 9.656], [9.583, 1.3, 7.688], [5.411, 6.386, 5.667], [4.66, 1.943, 6.641], [0.157, 7.94, 5.42], [6.974, 6.236, 6.138], [0.965, 8.98, 12.902], [3.167, 1.798, 9.939], [8.294, 2.622, 11.518], [1.915, 0.639, 7.877], [9.534, 1.0, 6.085], [1.792, 3.168, 8.006], [2.84, 7.321, 5.502], [8.152, 7.243, 8.7], [7.395, 0.229, 8.304], [2.162, 9.77, 5.616], [4.149, 7.168, 7.803], [7.429, 4.682, 5.82], [3.195, 5.057, 6.586], [1.643, 8.293, 5.999], [4.949, 2.875, 16.95], [4.62, 6.868, 10.406], [9.048, 9.944, 5.818], [7.467, 2.858, 7.734], [7.176, 6.842, 11.813], [4.184, 3.722, 11.515], [6.0, 0.648, 11.63], [4.41, 3.12, 7.73], [1.981, 0.748, 6.232], [3.562, 2.271, 11.449], [0.623, 1.82, 9.998], [5.379, 9.036, 9.035], [2.014, 2.317, 12.175], [7.337, 3.072, 6.126], [9.196, 7.953, 7.672], [1.437, 8.235, 7.596], [0.055, 8.338, 11.758], [4.782, 0.96, 20.448], [1.34, 8.971, 20.757], [3.034, 0.856, 24.029], [1.282, 7.254, 24.453], [6.492, 6.593, 18.816], [3.038, 10.103, 22.445], [9.977, 1.318, 18.491], [6.535, 10.11, 22.441], [10.033, 0.857, 24.027], [6.535, 7.583, 22.642], [10.023, 10.322, 20.366], [6.534, 0.86, 24.026], [8.252, 6.298, 20.532], [3.095, 4.548, 15.287], [6.534, 2.333, 22.636], [8.227, 2.65, 19.026], [8.286, 8.697, 22.925], [8.285, 4.814, 24.398], [6.534, 6.109, 24.03], [1.286, 3.442, 22.927], [4.786, 4.814, 24.402], [1.094, 6.767, 17.081], [8.293, 7.61, 18.813], [1.229, 2.597, 19.051], [8.299, 9.009, 20.723], [3.159, 6.614, 18.794], [2.856, 9.19, 18.567], [3.156, 3.85, 18.651], [1.285, 4.812, 24.398], [10.035, 7.578, 22.632], [1.308, 3.722, 20.714], [8.288, 7.257, 24.452], [1.2, 3.364, 17.086], [8.285, 3.446, 22.924], [3.035, 7.575, 22.639], [3.21, 9.219, 15.412], [4.783, 8.695, 22.929], [10.024, 5.22, 20.431], [8.285, 10.064, 24.4], [1.283, 10.062, 24.396], [8.344, 3.768, 20.797], [3.035, 2.325, 22.638], [4.642, 8.945, 20.705], [4.723, 10.659, 17.483], [4.782, 7.255, 24.457], [6.55, 5.204, 20.372], [10.036, 2.328, 22.638], [8.107, 2.927, 16.988], [4.691, 3.672, 20.772], [3.116, 5.147, 20.304], [4.784, 3.446, 22.927], [4.832, 7.694, 19.08], [6.512, 0.484, 15.556], [2.97, 10.4, 20.28], [3.034, 6.106, 24.031], [6.534, 4.861, 22.443], [4.784, 2.005, 24.453], [4.786, 10.064, 24.402], [4.853, 2.456, 19.063], [8.284, 2.007, 24.451], [10.032, 10.106, 22.442], [2.875, 1.39, 18.674], [6.638, 10.467, 20.362], [10.036, 4.855, 22.441], [1.284, 2.003, 24.456], [1.402, 6.234, 20.56], [1.37, 7.642, 19.015], [8.223, 9.255, 17.091], [10.034, 6.108, 24.024], [10.154, 9.128, 18.744], [1.286, 8.692, 22.924], [3.037, 4.854, 22.446], [2.976, 10.319, 16.739], [8.379, 1.077, 20.486], [1.184, 1.022, 20.458], [0.985, 10.042, 16.587], [6.664, 1.284, 18.685], [0.873, 0.681, 13.93], [6.641, 3.299, 14.523], [4.806, 6.264, 20.627], [6.497, 3.778, 18.99], [3.01, 3.32, 16.508], [6.63, 2.404, 15.966], [9.957, 4.029, 18.762], [6.497, 9.123, 18.88], [2.034, 6.819, 14.226], [10.222, 5.467, 16.944], [8.638, 6.441, 17.128], [9.747, 10.489, 17.05], [5.939, 4.917, 10.406], [6.259, 9.662, 16.915], [5.354, 8.119, 16.819], [10.089, 6.686, 19.073], [4.521, 1.148, 12.213], [9.346, 0.833, 15.563], [10.402, 5.207, 15.235], [2.826, 1.517, 15.77]]}, "run_times": ["melt and quench of 2 cells with the learned potential PET-MAD, 64 runs (169 atoms): 2,236 to 5,344 s each on 4 vCPUs (AMD EPYC, Intel Xeon).", "r²SCAN relaxation, 127 runs (169 atoms): 127 to 1,087 s each on 16 vCPUs (AMD EPYC, Intel Xeon).", "HSE06 single point, 4 runs (169 atoms): 777 to 958 s each on 16 vCPUs (Intel Xeon)."]}